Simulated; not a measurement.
{"formula": "Al2TeS4", "space_group": "I4/m", "property": "electronic permittivity and Born charges", "method": {"name": "HSE06 perturbation theory, with the ions held, on the structure from r²SCAN", "program": "dft", "known_error": "In our tests of HSE06 on 19 crystals without moments, the electronic permittivity was typically 2% from the measured one, and at worst 35% too low."}, "notes": ["The indices and the reflectance, at normal incidence, hold well below the gap and above the vibrations, and the polarisability is by Clausius and Mossotti's relation. A single permittivity is a mean over directions, and the single index and the reflectance follow from the mean electronic permittivity. The principal indices are listed lowest first, and the birefringence is their spread.", "Tensors have x along a and y in the plane of a and b, and a Born tensor is that of the atom at its site's listed position, with a row for each direction of the field.", "The structure's stability wasn't tested in HSE06.", "The values leave out spin–orbit coupling.", "The remaining notes are on the crystal's structure and ground state.", "The gap in r²SCAN is typically 20 to 30% too narrow, by our tests."], "values": {"electronic_permittivity": 6.09, "refractive_index": 2.47, "principal_refractive_indices": [2.099, 2.632, 2.632], "birefringence": 0.533, "reflectance_below_the_gap": 0.179, "electronic_polarisability_Å3_per_formula_unit": 25.2, "electronic_permittivity_tensor": [[6.93, 0, 0], [0, 6.93, 0], [0, 0, 4.41]], "born_charges_e": [{"site": "Al", "mean": 2.65, "tensor": [[2.37, 1.23, 0], [-1.23, 2.37, 0], [0, 0, 3.21]]}, {"site": "Te", "mean": 3.38, "tensor": [[5.14, -0.88, 0], [0.88, 5.14, 0], [0, 0, -0.15]]}, {"site": "S", "mean": -2.17, "tensor": [[-1.03, -0.31, 0], [0.48, -3.91, 0], [0, 0, -1.57]]}]}, "structure": {"cell": {"a": 7.426, "c": 6.078}, "sites": [["Al", "4d", 0, 0.5, 0.25], ["Te", "2a", 0, 0, 0], ["S", "8h", 0.152, 0.3308, 0]], "relaxed_in": "r²SCAN", "starting_structure": "a calculated one from the Alexandria database"}, "ground_state": {"method": "r²SCAN", "program": "dft", "energy_above_hull_meV_per_atom": 21, "magnetic_order": "none"}, "run_times": {"this_property": ["HSE06 single point (7 atoms, 3×3×3 k-mesh): 4 s on 16 vCPUs (AMD EPYC).", "HSE06 DFPT permittivity and Born charges with their ground state (7 atoms, 3×3×3 k-mesh, further k-points of its own for the field's response): 35 s on 16 vCPUs (Intel Xeon).", "Together these used 10 vCPU-minutes."]}}